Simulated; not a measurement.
{"formula": "Sn2OBrF", "space_group": "Cmme", "property": "band gap", "method": {"name": "HSE06, without phonons or spin–orbit coupling, but for the values that name the coupling", "program": "dft", "known_error": "In our tests on 31 oxides and halides of Zn, Cd, Ga, In, Ge, Sn or Sb, HSE06's gap was nearly always narrower than the measured one, by 0.55 eV on average."}, "notes": ["HSE06's band edges were sought on its k-mesh, at points where the ground state's bands lie at or near their edges, and where its own levels pointed to a narrower gap. So a place that symmetry doesn't fix is usually taken from those bands, and is only rough.", "The change that spin–orbit coupling makes to the gap is from HSE06 made self-consistent with it.", "Coordinates of k are in the reciprocal axes of the conventional cell."], "structure": {"cell": {"a": 5.684, "b": 12.614, "c": 5.716}, "sites": [["Sn", "8m", 0, 0.0982, 0.2163], ["O", "4a", 0.25, 0, 0], ["Br", "4g", 0, 0.25, 0.7712], ["F", "4b", 0.25, 0, 0.5]], "relaxed_in": "r²SCAN", "starting_structure": "a calculated one, made by putting other elements into a structure from the Materials Project or the Crystallography Open Database and relaxing it with the learned potential PET-OMat"}, "values": {"band_gap_eV": 2.41, "gap_type": "indirect", "valence_top_at": "near k = (0.56, 0.04, 0.5)", "conduction_bottom_at": "Γ", "least_direct_gap_eV": 2.67, "least_direct_gap_at": "Γ", "band_gap_with_spin_orbit_eV": 2.38, "least_direct_gap_with_spin_orbit_eV": 2.65}, "ground_state": {"method": "r²SCAN", "program": "dft", "energy_above_hull_meV_per_atom": 34, "band_gap_eV": 1.97, "band_gap_with_spin_orbit_eV": 1.94, "magnetic_order": "none"}, "run_times": {"this_property": ["HSE06 single point with band energies, 2 runs (10 atoms): 7 s (3×3×3 k-mesh, bands at 1 k-point) and 14 s (48 k-points, bands at 2 k-points) on 16 vCPUs (Intel Xeon).", "HSE06+SOC single point with band energies (10 atoms, 3×3×3 k-mesh, bands at 1 k-point): 62 s on 16 vCPUs (Intel Xeon).", "Together these used 22 vCPU-minutes."]}}